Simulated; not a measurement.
{"formula": "CuGaTe2", "space_group": "I-42d", "property": "relaxed structure and ground state", "method": {"name": "PBEsol", "program": "dft", "in_general": "The crystal is relaxed with density functional theory in a plane-wave PAW code, using PBEsol, a GGA functional, with spin. DFT starts from a learned potential's guess (PET-MAD or PET-OMat) where that lies near the starting structure, and from the starting structure too where the guess goes far. A few collinear magnetic orders are tried wherever a moment survives, and the relaxation keeps the starting symmetry unless such an order lowers it. All this is at 0 K, for perfectly ordered crystals, without zero-point energy, spin–orbit coupling, a Hubbard U or long-range dispersion forces.", "caveats": ["Spin–orbit coupling, which is left out, may narrow or close this gap. In our tests on 257 tellurides, pooled over methods from PBE and r²SCAN to hybrids and G₀W₀, it took 0.2 eV off the gap in the median, and up to 0.6."]}, "values": {"volume_Å3_per_atom": 26.76, "density_g_per_cm3": 6.03, "formation_energy_eV_per_atom": -0.234, "band_gap_eV": 0.34, "least_direct_gap_eV": 0.34, "magnetic_order": "none"}, "structure": {"cell": {"a": 5.984, "c": 11.953}, "sites": [["Cu", "4a", 0, 0, 0], ["Ga", "4b", 0, 0, 0.5], ["Te", "8d", 0.2354, 0.25, 0.125]], "relaxed_in": "PBEsol", "starting_structure": "a calculated one from the Materials Project", "before_relaxation": {"space_group": "I-42d", "cell": {"a": 6.025, "c": 12.025}, "sites": [["Cu", "4a", 0, 0, 0], ["Ga", "4b", 0, 0, 0.5], ["Te", "8d", 0.2386, 0.25, 0.125]]}}, "measured": ["Measured at an unlisted temperature: a = 5.994 Å and c = 11.910 Å (Hahn et al., Zeitschrift für anorganische und allgemeine Chemie 271, 153, 1953; COD 1542204). The relaxed volume is the same. Only the cell is compared, since that entry's coordinates are uncertain."], "notes_on_the_results": {"notes": ["Relaxed CuGaTe₂: space group I-42d, 8 atoms in the primitive cell, 26.76 Å³ per atom, 6.03 g/cm³", "Neighbours: Cu has 4 Te at 2.54 Å [CuTe₄ tetrahedron]. Ga has 4 Te at 2.64 Å [GaTe₄ tetrahedron]. Te has 2 Cu at 2.54 Å and 2 Ga at 2.64 Å.", "Formation energy: −0.234 eV per atom, from fcc Cu (space group Fm-3m), α-Ga (space group Cmce) and trigonal Te (space group P3_121).", "Magnetism: no moments survive from a start with parallel spins.", "Band gap (PBEsol): 0.34 eV, direct, at Γ. Spin–orbit coupling, which is left out, may narrow or close this gap. In our tests on 257 tellurides, pooled over methods from PBE and r²SCAN to hybrids and G₀W₀, it took 0.2 eV off the gap in the median, and up to 0.6."]}, "run_times": {"this_calculation": ["PBEsol single point, 5 runs (8 atoms): from 3 s (75 k-points, light settings) to 15 s (75 k-points, spin-polarised) on 4 vCPUs (AMD EPYC), summing to 41 s.", "PBEsol relaxation (8 atoms, 5×5×5 k-mesh, 5 steps): 27 s on 4 vCPUs (AMD EPYC).", "PBEsol single point with band energies, 3 runs (8 atoms, 147 k-points): from 7 s (bands at 3 k-points) to 20 s (bands at 70 k-points) on 4 vCPUs (AMD EPYC), summing to 37 s.", "Together these used 7.0 vCPU-minutes."]}}